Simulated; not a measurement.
{"formula": "Cu2InAlTe4", "space_group": "I-42m", "property": "large polarons", "method": {"name": "r²SCAN+rVV10, by Fröhlich's model and Feynman's solution of it, from the band masses, the Born charges and the vibrations at Γ, with the response to a field in r²SCAN", "program": "dft", "known_error": "In our tests on six simple semiconductors and halides, the electrons' coupling lay within 20% of the value that follows from measurements in five (listed by Devreese, arXiv:cond-mat/0004497) and was half of it in CuCl (whose measured phonon we took from memory), and holes, edges of d or f bands and compounds of Pb, Bi or Po weren't tested."}, "notes": ["Spin–orbit coupling is left out. Where an edge is made of the levels of In or Te, other than s levels, it can change that carrier's mass severalfold, and the other values change with the mass.", "Masses are in electron masses, at the polar phonons' energy from each band edge, and α is the Fröhlich coupling. The model leaves out short-range forces, which can trap a carrier whatever its α.", "Here k is in the reciprocal vectors of the cell that is given.", "The remaining notes are on the crystal's structure and ground state.", "r²SCAN+rVV10 puts Cu's and Ag's filled d levels too high, so such a compound's gap is typically 0.6 to 1.1 eV too narrow, and can close.", "With spin–orbit coupling a gap in r²SCAN+rVV10 is usually too narrow, so it needn't be nearer the real one than the gap without."], "caution": "Some of these results are doubtful; see the notes after them.", "structure": {"cell": {"a": 6.1, "c": 12.197}, "sites": [["Cu", "4d", 0, 0.5, 0.25], ["In", "2a", 0, 0, 0], ["Al", "2b", 0, 0, 0.5], ["Te", "8i", 0.2372, 0.2372, 0.3638]], "relaxed_in": "r²SCAN+rVV10", "starting_structure": "a calculated one from the Alexandria database"}, "values": {"electron_frohlich_coupling": null, "electron_polaron_binding_meV": null, "electron_polaron_mass_m_e": null, "hole_frohlich_coupling": 0.273, "hole_polaron_binding_meV": 6.5, "hole_polaron_mass_m_e": 0.5, "mean_longitudinal_polar_phonon_meV": 24}, "ground_state": {"method": "r²SCAN+rVV10", "program": "dft", "energy_above_hull_meV_per_atom": 3, "magnetic_order": "none"}, "notes_on_the_results": {"notes": ["ε∞ is 9.93 and ε₀ is 11.9, and 1/ε∞ − 1/ε₀, as a mean over directions, is 0.0164. The longitudinal polar modes that screen most lie between 10 and 41 meV. One mean stands for them only roughly.", "Electrons, at the zone-boundary point k = (0.5, 0.5, 0): the conductivity mass is 0.20, and α uses ⟨√m⟩² = 0.20. Summed over the polar modes, α is 0.18, and with a mean phonon of 24 meV the length √(ħ/2mω) is 28.2 Å. The polaron is bound by 4.3 meV, and its mass is 0.21. None of these numbers for the electrons counts as a value, since in r²SCAN+rVV10 another valley at Γ, or a flat stretch of the band, lies within 0.05 eV of their edge, and the model leaves that out.", "Holes, at Γ: the conductivity mass is 0.47, and α uses ⟨√m⟩² = 0.45, over 3 bands. Summed over the polar modes, α is 0.27, and with a mean phonon of 24 meV the length √(ħ/2mω) is 18.9 Å. The polaron is bound by 6.5 meV, and its mass is 0.50. With the band's anisotropy, the coupling adds to the polaron's mass, to first order, as α = 0.30 would in a round band. By direction and band, the masses run from about 0.085 to 3.0 or more, so one mass stands for them only roughly.", "Each band within 0.12 eV of an edge is calculated out to 0.4 Å⁻¹ from it, and interpolated smoothly between the calculated directions. The conductivity mass is from the carriers' mean squared speed in those bands, by Boltzmann's weights. Their kT is set to two fifths of the phonons' energy, so that a parabolic band's current would be carried at that energy.", "For the coupling and the range of masses, a band is taken as a parabola in each direction, which understates α and the polaron's mass where it flattens further out. Where it doesn't reach the phonons' energy, the parabola is fitted where it comes nearest to that, and is rough. In the coupling, a split-off band counts by its Boltzmann factor at 300 K, or is left out if it's over 0.04 eV away and flat in some direction. A polaron's mass is the conductivity mass times the factor that Feynman's whole solution gives for the ellipsoid that best fits its band.", "With so narrow a calculated gap, ε∞ and a light band's mass can be far off, and the polarons' values with them."]}, "run_times": {"this_property": ["r²SCAN+rVV10 finite-difference Γ-point phonons with their ground state (8 atoms, 200 k-points): 1.9 min on 16 vCPUs (AMD EPYC).", "r²SCAN DFPT permittivity and Born charges with their ground state (8 atoms, 200 k-points, further k-points of its own for the field's response): 61 s on 16 vCPUs (AMD EPYC).", "r²SCAN+rVV10 single point with band energies, 4 runs (8 atoms, 5×5×5 k-mesh): from 10 s (bands at 3 k-points) to 18 s (bands at 49 k-points) on 4 vCPUs (AMD EPYC), summing to 57 s.", "Together these used 51 vCPU-minutes."]}}